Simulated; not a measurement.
{"formula": "Yb2Ge2O7", "space_group": "Fd-3m", "property": "magnetic ground state among collinear orders", "method": {"name": "r²SCAN", "program": "dft", "known_error": "On compounds of Ce, Yb and the actinides in our tests, it told rightly whether a magnet has a net moment or is an antiferromagnet in 29 of 41, and gave moments to 30 of 43 that have no magnetic order."}, "notes": ["The moments are spins alone, and a site's is that within a sphere whose radius is about 0.4 of its atom's shortest bond.", "A label such as O1 counts that element's sites, in the structure's order.", "The values with spin–orbit coupling rest on a further run, with no atom moved and the spins started along c. All the others leave it out.", "r²SCAN binds trivalent Yb too weakly, by about 0.6 eV for each Yb atom beyond its usual error, and divalent YbCl₂ by 0.4, in our tests against measurement. It also puts Yb's filled 4f levels too high, which narrows the gap of a compound of divalent Yb or closes it.", "Beside the open 4f shell of trivalent Ce, Eu or Yb, the gap in r²SCAN usually opens at the 4f levels, and was 4 to 8 times too narrow in our tests on five oxides.", "With spin–orbit coupling a gap in r²SCAN is usually too narrow, so it needn't be nearer the real one than the gap without."], "caution": "Some of these results are doubtful; see the notes after them.", "values": {"magnetic_order": "ferromagnetic", "kind_of_order_is_decided_in_this_method": false, "net_moment_μB_per_formula_unit": 2.0, "magnetisation_T": 0.2, "site_moments_μB": {"Yb": 0.91, "O1": 0.05}, "with_spin_orbit": {"sizes_of_spin_moments_μB": {"Yb": 0.84}, "net_spin_moment_μB_per_formula_unit": 1.84}, "without_it_on_the_same_k_points": {"sizes_of_spin_moments_μB": {"Yb": 0.91}, "net_spin_moment_μB_per_formula_unit": 2.0}, "list_of_orders": [{"order": "parallel spins", "energy_meV_per_magnetic_atom": 0}, {"order": "spins opposed in 1/3 of the Yb–Yb pairs at 3.48 Å and 2/3 at 6.02 Å", "energy_meV_per_magnetic_atom": 0.3}, {"order": "spins opposed in 2/3 of the Yb–Yb pairs at 3.48 Å and 1/3 at 6.02 Å", "energy_meV_per_magnetic_atom": 1.2}, {"order": "spins opposed in 2/3 of the Yb–Yb pairs at 3.48 Å and 2/3 at 6.02 Å", "energy_meV_per_magnetic_atom": 1.7}]}, "structure": {"origin_choice": 2, "cell": {"a": 9.83}, "sites": [["Yb", "16c", 0, 0, 0], ["Ge", "16d", 0.5, 0.5, 0.5], ["O", "8a", 0.125, 0.125, 0.125], ["O", "48f", 0.4222, 0.125, 0.125]], "relaxed_in": "r²SCAN", "starting_structure": "a measured one from the Crystallography Open Database"}, "measured": ["The measured magnetic order is antiferromagnetic, in a Γ₅ pattern, with k = (0, 0, 0), at 0.05 K, by neutron diffraction, on a powder (Hallas et al., arXiv:1602.03833, 2016).", "A real order can be non-collinear, or repeat over a longer distance than any of the few arrangements that are calculated."], "ground_state": {"method": "r²SCAN", "program": "dft", "energy_above_hull_meV_per_atom": 0}, "notes_on_the_results": {"notes": ["By their coarse meshes of k-points, the list's energies can be several meV off.", "The magnetic order is undecided, since the lowest states are too close to rank with confidence. One of them has opposed spins and no net moment, and the values are for another.", "This is the lowest state found from six collinear starts. The list's distances and energies, per Yb, are from rougher runs with fewer k-points, on the structure relaxed from parallel spins. With the full k-points, and relaxed only where that promised a gain, the best other state lies 0.4 meV per Yb higher. The gap depends on the order: in r²SCAN and on the same k-points, another state, with opposed spins and no net moment, has a gap that is 0.08 eV wider. The list leaves out the state without moments, which lies at +591."]}}